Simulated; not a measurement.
{"title": "A matched pair for the selective deposition of Mo: MoOCl₄, with aniline as the inhibitor, on TiN(100) and on Al₂O₃", "precursor": "MoOCl₄ [tetrachlorooxomolybdenum]", "inhibitor": "aniline", "co-reactant": "H₂ [hydrogen]", "series": ["Selective deposition: each precursor, after aniline, on two surfaces. The first is bare TiN(100), and the second is amorphous Al₂O₃ with 7.2 OH per nm²", "Selective deposition: MoOCl₄ [tetrachlorooxomolybdenum], after each inhibitor, on two surfaces. The first is bare TiN(100), and the second is amorphous Al₂O₃ with 7.2 OH per nm²"], "method": "Plane-wave PAW DFT, on periodic slabs. Learned potentials quenched any glass and proposed the poses and paths, and r²SCAN+rVV10 refined the lowest, so it gives the structures, bond lengths and charges. The other functionals' energies are single points on those structures, with hybrids only where the slab has a gap. A lower pose or path may exist, and only a few sorts of first reaction were searched. On a layer those were up to three sorts at what is left of the surface, and one attack on the inhibitor.", "known_errors": "Such calculations failed our test of whether they predict a measured selectivity. A kinetic rule, which we fixed beforehand, turned their energies into a call of growth on one surface, on the other, or with no selectivity. It was right for 22 of 50 published cases (44%), where always saying “no selectivity” is right for 25. Of the 25 selective cases it got 6 and had 3 backwards, and it called 9 of the other 25 selective. Where all the functionals agreed it was right for 19 of 38. On 24 further cases it got 11, as does that same guess. This tests the slabs, the energies and that rule together, and says nothing of any one energy's accuracy. The simpler comparisons of rates that are given here weren't tested themselves, and neither they nor the methods' agreement should be read as a forecast of whether or where a film grows. Each surface is one small, ideal patch, which is taken to stay as it is. A rate is that of the most reactive site that was found, however scarce, so a face with few such sites can seem as reactive as one with many. Steps, grain boundaries, dirt, later reactions, the precursor's decomposition in the gas and the growth of nuclei are left out, so a ratio of first steps' rates isn't a film's selectivity. This method's transition states missed our check against measurements: r²SCAN+rVV10 put 18 of 19, mostly of small molecules on silicon and metals, lower against the gas than experiments do, and was off by 0.38 eV on average (76% of their mean size, or 3.7 decades in a rate at 250 °C), and rev-vdW-DF2 by 0.30 eV (59%). A second check judged r²SCAN+rVV10's mean errors by pass marks that we fixed beforehand. Its measurements are mostly of small molecules, and its desorptions mostly of weakly bound ones, near 200 K. The 55 free-energy barriers to desorption from metals were 22% off, mostly too high, which passes, but is no better than guessing one value for all (rev-vdW-DF2 was 30% off, mostly too low, and misses). Without Au and Ag r²SCAN+rVV10's error is 32%, which would miss. The 31 on bare oxides and graphite were 18% off, which passes (rev-vdW-DF2 was 29% off, and misses). The 20 prefactors of desorption were 1.5 decades off, mostly too high, which only just passes, but is no better than guessing one value for all. The 16 free-energy barriers to a first reaction on metals were 26% off, mostly too low, which misses (rev-vdW-DF2 was 26% off, mostly too low, and misses). The 14 free-energy barriers to a layer's decomposition on metals were 51% off, mostly too high, which misses, and is no better than guessing one value for all (rev-vdW-DF2 was 50% off, and misses). The worst was four times too high, in a perfect layer that left its fragments no free site, and 3 more layers gave no value. The 10 chances that a precursor reacts at a collision were 4.2 decades off, too high in 8, which misses, and is no better than guessing one value for all (rev-vdW-DF2 was 4.0 decades off, too high in 8, and misses). About half of those references are our estimates from the dose that saturates a face, whereas the calculation is for its best site. The 12 chances that H₂ or CH₄ reacts at a collision with a metal were 1.6 decades off, too high in 12, which passes (rev-vdW-DF2 was 1.0 decades off, too high in 10, and passes). The 43 full layers' densities were 27% off, which misses. On metals the outcome was right for 42 of 43 molecules that react on heating, and 18 of 27 that leave whole, which misses. Another 5 of its slowest cases hadn't ended. No rate was checked for a precursor of Mo, Ru or Hf, on a native oxide, or for any precursor on a layer. The Al₂O₃ slab isn't in its lowest form. The values here count from the slab as it was prepared, unless they say otherwise.", "definitions": "Energies are electronic ones, in eV, with no zero-point term. A binding energy, a top and a reaction energy count from the surface and the molecule apart, and are negative where they lie lower. A reaction's top is its highest saddle, or what stands in for one, and its products may lie higher still. Its barrier is that top above the whole molecule's bound state, as it's given. No barrier was searched between that state and the gas or a path's start, so the desorption barrier is taken as the binding's size. A reaction's values are those of the site where its path was followed, and its product may lie lower at another. A table of the fastest reaction's rates takes each method's own fastest at each temperature. But on a layer each reaction's way in from the gas was followed too, and gives the top where it's the harder step. A layer's loss counts from the intact layer, with any co-reactant apart. It's that of one of the better-held molecules, so a weaker one may go sooner, and the last ones later. A method that has no value for it is given r²SCAN+rVV10's in the fates. Those and the uptakes are a freshly dosed layer's, before any co-reactant. A star marks what is bound to the surface, and ·H a molecule or ligand that has taken up a hydrogen.", "rates": {"about": "Rates are by transition-state theory, from each named method's energies on r²SCAN+rVV10's structures, with a value for each temperature. The spread is the range of the methods' logarithms. rev-vdW-DF2 and optB88-vdW are close kin, so their agreement shows little. Gases are ideal, with their translation, rigid rotation, symmetry number and spin. Calculated vibrations are r²SCAN+rVV10's harmonic ones, of the whole molecule and of the surface's light atoms that it engages. A small imaginary one counts as real, and any under 50 cm⁻¹ is raised to that. Vibrations from the clean face are r²SCAN+rVV10's harmonic ones for the same sort of state without the inhibitor, so they leave out any entropy that crowding takes. Estimated vibrations come from a rule of ours, which turns a gas's rigid motions into soft vibrations and is fitted to calculated ones, so their prefactors are only typical ones. On 919 calculated states, most of them outside that fit, it misses the free energy's thermal part by 12% on average (about 13-fold in a rate at 280 °C), and by far more with bulky ligands, so it's shifted to match a like calculated state where there is one. Every site is taken to cover 0.2 nm², to match the calculated one, to ignore its neighbours and to trap each molecule that strikes it while it's empty. Desorption follows from that by detailed balance. “At once” marks a constant over kT/h, about 10¹³ s⁻¹, where this theory fails and no spread is given. A reaction's rate is how fast an unreacted site is converted for good, if that were its only reaction. A product can fall back until its by-product leaves, or until a further step uses it up, which is assumed to take a second. Only the time that a site spends unreacted is counted, so a rate can exceed that step's. A layer's group that leaves as a molecule counts as lost only once it's in the gas. An H atom that splits off an arriving molecule on a metal is assumed not to return. The rate includes the wait for a molecule, so it can't exceed the collisions, and methods that all reach that limit may still differ on the barrier. Tunnelling, other conformers and a weakly bound molecule's free gliding are left out, so the spread isn't the whole error. These are single steps on an ideal face, and not rates of growth.", "celsius": [250, 400, 550], "pressures_Pa": {"precursor": 10, "inhibitor": 100, "co-reactant": 100}}, "surfaces": {"TiN(100)": {"is": "bare TiN(100)", "work_function_eV": {"r²SCAN+rVV10": 2.79}}, "Al₂O₃": {"is": "amorphous Al₂O₃ with 7.2 OH per nm²", "note": "This is one patch of 1.1 nm² of one glass, whose sites differ from each other and from other patches'.", "slab's_band_edges_from_the_vacuum_eV": {"r²SCAN+rVV10": {"highest_filled": -6.72, "lowest_empty": -2.14}, "HSE06-D3(BJ)": {"highest_filled": -7.6, "lowest_empty": -1.92}}}}, "precursor_on_the_clean_surfaces": {"TiN(100)": {"cell": "1.16 nm², 104 atoms before the gas, 3×3 k-points and 540 eV", "doubts": ["Some of these results are doubtful; see the notes after them."], "whole_molecule": {"held_by": "1 bond between its O and the face's Ti, 3 bonds between its Cl and the face's Ti and 1 bond between its Mo and the face's N", "shortest_distances_Å": {"its O to the face's Ti": 1.75, "its Cl to the face's Ti": 2.41, "its Mo to the face's N": 2.2}, "its_most_stretched_bond": "Mo–O, by 22%", "bader_charge_of_the_bound_molecule_e": -1.71, "binding_energy_eV": {"r²SCAN+rVV10": -6.12, "rev-vdW-DF2": -5.04, "optB88-vdW": -5.32, "spread": "1.08 eV (18%)"}, "vibrations": "calculated", "desorption": {"log10_prefactor_per_second_at_400_C": 18.3, "log10_rate_constant_per_second": {"r²SCAN+rVV10": [-39.4, -26.5, -18.4], "rev-vdW-DF2": [-29.1, -18.5, -11.8], "optB88-vdW": [-31.7, -20.5, -13.5], "spread": [10.3, 8.0, 6.6]}}}, "fastest_reaction_by_r²SCAN+rVV10_at_400_C": {"equation": "MoOCl₄ → MoOCl₃* + Cl*", "doubts": ["Some of these results are doubtful; see the notes after them."], "sort": "scission of its Mo–Cl bond", "lengths_at_its_top_Å": {"Mo–Cl, parting": 3.35}, "bader_charge_of_the_gas's_atoms_at_its_end_e": -2.06, "reaction_energy_eV": {"r²SCAN+rVV10": -6.42, "rev-vdW-DF2": -5.38, "optB88-vdW": -5.67, "spread": "1.04 eV (16%)"}, "vibrations": "calculated", "log10_prefactor_per_second_at_400_C": 12.6, "notes_on_the_results": {"doubts": ["By r²SCAN+rVV10 at 400 °C its product mostly falls back, so its rate rests on the assumed further step, and would be higher if that is quicker."]}}, "notes_on_the_results": {"doubts": ["The bound molecule has a bond far longer than in the gas (Mo–O, by 22%), so it's only loosely called whole."]}}, "Al₂O₃": {"cell": "1.11 nm², 111 atoms before the gas, 1×1 k-points and 540 eV", "doubts": ["Some of these results are doubtful; see the notes after them."], "whole_molecule": {"held_by": "1 bond between its Mo and the face's O, 2 hydrogen bonds between its Cl and the face's H and 1 hydrogen bond between its O and the face's H", "shortest_distances_Å": {"its Mo to the face's O": 2.04, "its Cl to the face's H": 2.07, "its O to the face's H": 2.22}, "its_most_stretched_bond": "Mo–Cl, by 12%", "bader_charge_of_the_bound_molecule_e": -0.23, "binding_energy_eV": {"r²SCAN+rVV10": -1.62, "rev-vdW-DF2": -1.32, "optB88-vdW": -1.55, "HSE06-D3(BJ)": -1.74, "spread": "0.42 eV (26%)"}, "vibrations": "calculated", "desorption": {"log10_prefactor_per_second_at_400_C": 17.5, "log10_rate_constant_per_second": {"r²SCAN+rVV10": [6.7, 8.7], "rev-vdW-DF2": [6.5, 9.0, 10.5], "optB88-vdW": [4.3, 7.2, 9.1], "HSE06-D3(BJ)": [5.8, 7.9]}}}, "fastest_reaction_by_r²SCAN+rVV10_at_400_C": {"equation": "O–H* + MoOCl₄ → O–MoOCl₃* + HCl", "sort": "exchange of its Cl with the face's O–H", "lengths_at_its_top_Å": {"O–H, parting": 1.22, "H–Cl, forming": 1.55, "Mo–O, forming": 1.88}, "reaction_energy_with_the_by_product_in_the_gas_eV": {"r²SCAN+rVV10": -1.16, "rev-vdW-DF2": -0.96, "optB88-vdW": -1.11, "HSE06-D3(BJ)": -1.36, "spread": "0.40 eV (34%)"}, "the_same_with_the_product_settled_to_a_lower_form_which_the_rates_do_not_use_eV": {"r²SCAN+rVV10": -1.3, "optB88-vdW": -1.3, "HSE06-D3(BJ)": -1.56}, "desorption_barrier_of_the_by_product_eV": {"r²SCAN+rVV10": 0.53, "rev-vdW-DF2": 0.45, "optB88-vdW": 0.54, "HSE06-D3(BJ)": 0.54, "spread": "0.09 eV (17%)"}, "vibrations": "calculated", "log10_prefactor_per_second_at_400_C": 13.2}, "other_reactions": [{"equation": "MoOCl₄ → MoOCl₃* + Cl*", "doubts": ["Some of these results are doubtful; see the notes after them."], "r²SCAN+rVV10": {"reaction_energy_eV": -1.38}, "notes_on_the_results": {"doubts": ["At 400 °C its product mostly falls back.", "Its saddle is very loose, or another motion's."]}}], "notes_on_the_results": {"doubts": ["One of the face's protons moved to, or well towards, another atom under the bound molecule. The binding includes that, and no barrier to it was searched for."]}}}, "inhibitor_on_the_clean_surfaces": {"TiN(100)": {"cell": "1.16 nm², 104 atoms before the gas, 3×3 k-points and 510 eV", "whole_molecule": {"held_by": "1 bond between its N and the face's Ti", "shortest_distances_Å": {"its N to the face's Ti": 2.37}, "bader_charge_of_the_bound_molecule_e": -0.05, "binding_energy_eV": {"r²SCAN+rVV10": -1.35, "rev-vdW-DF2": -1.16, "optB88-vdW": -1.31, "spread": "0.19 eV (14%)"}, "vibrations": "calculated", "desorption": {"log10_prefactor_per_second_at_400_C": 17.4, "log10_rate_constant_per_second": {"r²SCAN+rVV10": [5.7, 8.3, 9.9], "rev-vdW-DF2": [7.5, 9.7, 11.1], "optB88-vdW": [6.0, 8.6, 10.2], "spread": [1.8, 1.4, 1.2]}}}, "fastest_reaction_by_r²SCAN+rVV10_at_400_C": {"equation": "aniline → NHPh* + H*, by N–H scission, with the H going to the face's N", "doubts": ["Some of these results are doubtful; see the notes after them."], "sort": "scission of its N–H bond at the face's N", "lengths_at_its_top_Å": {"N–H, parting": 1.37, "H–N, forming": 1.25}, "bader_charge_of_the_gas's_atoms_at_its_end_e": -0.31, "reaction_energy_eV": {"r²SCAN+rVV10": -0.71, "rev-vdW-DF2": -0.42, "optB88-vdW": -0.57, "spread": "0.29 eV (41%)"}, "vibrations": "calculated and estimated", "log10_prefactor_per_second_at_400_C": 12.8, "notes_on_the_results": {"doubts": ["By r²SCAN+rVV10 at 400 °C its H could return within a second, so its rate holds only if that H is carried off."]}}, "other_reactions": [{"equation": "aniline → C₆H₆N* + H*, by C–H scission, on the face's metal atoms", "doubts": ["Some of these results are doubtful; see the notes after them."], "r²SCAN+rVV10": {"reaction_energy_eV": -0.55}, "notes_on_the_results": {"doubts": ["Its reaction energy is that of a lower form of the product, to which no way was calculated."]}}, {"equation": "aniline → C₆H₆N* + H*, by C–H scission, with the H going to the face's N", "r²SCAN+rVV10": {"reaction_energy_eV": -0.03}, "notes_on_the_results": {"doubts": ["At 400 °C its product mostly falls back."]}}]}, "Al₂O₃": {"cell": "1.11 nm², 111 atoms before the gas, 1×1 k-points and 540 eV", "whole_molecule": {"held_by": "1 bond between its N and the face's Al", "shortest_distances_Å": {"its N to the face's Al": 2.1}, "its_most_stretched_bond": "N–C, by 3%", "bader_charge_of_the_bound_molecule_e": 0.04, "binding_energy_eV": {"r²SCAN+rVV10": -1.44, "rev-vdW-DF2": -1.32, "optB88-vdW": -1.52, "HSE06-D3(BJ)": -1.51, "ωB97M-V": -1.55, "spread": "0.23 eV (16%)"}, "vibrations": "calculated", "desorption": {"log10_prefactor_per_second_at_400_C": 17.8, "log10_rate_constant_per_second": {"r²SCAN+rVV10": [5.4, 8.2, 10.0], "rev-vdW-DF2": [6.6, 9.1, 10.7], "optB88-vdW": [4.7, 7.6, 9.5], "HSE06-D3(BJ)": [4.8, 7.7, 9.6], "ωB97M-V": [7.5, 9.3]}}}, "fastest_reaction_by_r²SCAN+rVV10_at_400_C": {"equation": "OH* + aniline → NHPh* + H₂O", "sort": "condensation of its N–H with the face's O–H group", "lengths_at_its_top_Å": {"N–H, parting": 1.31, "H–O, forming": 1.21, "Al–N, forming": 1.96}, "reaction_energy_with_the_by_product_in_the_gas_eV": {"r²SCAN+rVV10": 0.28, "rev-vdW-DF2": 0.31, "optB88-vdW": 0.21, "HSE06-D3(BJ)": 0.16, "ωB97M-V": 0.24, "spread": "0.15 eV (54%)"}, "the_same_with_the_product_settled_to_a_lower_form_which_the_rates_do_not_use_eV": {"r²SCAN+rVV10": 0.14, "rev-vdW-DF2": 0.18, "optB88-vdW": 0.05, "HSE06-D3(BJ)": -0.06, "ωB97M-V": 0.05, "spread": "0.24 eV (171%)"}, "desorption_barrier_of_the_by_product_eV": {"r²SCAN+rVV10": 0.61, "rev-vdW-DF2": 0.57, "optB88-vdW": 0.6, "HSE06-D3(BJ)": 0.6, "ωB97M-V": 0.57, "spread": "0.04 eV (7%)"}, "vibrations": "calculated", "log10_prefactor_per_second_at_400_C": 12.6}, "other_reactions": [{"equation": "aniline → NHPh* + H*, by N–H scission", "r²SCAN+rVV10": {"reaction_energy_eV": -0.71}, "notes_on_the_results": {"doubts": ["At 400 °C its product mostly falls back."]}}]}}, "inhibitor_layers": {"TiN(100)": {"form": "a layer of C₆H₆N from aniline, held by N–Ti bonds (aniline → C₆H₆N* + ½ H₂)", "doubts": ["Some of these results are doubtful; see the notes after them."], "molecules_in_the_cell": 8, "height_Å": 6.5, "bonds_to_the_face": {"N–Ti": {"for_each_molecule": 1.0, "mean_Å": 1.97}}, "share_of_the_face_hidden_from_above": 0.92, "widest_opening_from_above_Å": 0.9, "widest_opening_with_one_missing_Å": 2.0, "energy_of_adding_the_first_eV": {"r²SCAN+rVV10": -1.27, "rev-vdW-DF2": -0.99, "optB88-vdW": -1.19, "spread": "0.28 eV (22%)"}, "loss_by_H₂": {"equation": "C₆H₆N* + H₂ → aniline + H*", "note": "In r²SCAN+rVV10 its top is crossed far faster than this, and the rate is set by the escape of what leaves.", "reaction_energy_with_the_by_product_adsorbed_eV": {"r²SCAN+rVV10": -0.02, "rev-vdW-DF2": 0.06, "optB88-vdW": 0.09, "spread": "0.11 eV"}, "reaction_energy_with_the_by_product_in_the_gas_eV": {"r²SCAN+rVV10": 1.66, "optB88-vdW": 1.86}, "vibrations": "calculated", "log10_rate_per_molecule_per_second": {"r²SCAN+rVV10": [-7.4], "rev-vdW-DF2": [-6.9, -3.4, -1.2], "optB88-vdW": [-9.4, -5.4, -2.8]}}, "notes_on_the_results": {"doubts": ["The program warned of the cell with 4 molecules (density in vacuum).", "The program warned of the cell with 5 molecules (density in vacuum).", "The program warned of the cell with 6 molecules (density in vacuum).", "The program warned of the cell with 7 molecules (density in vacuum).", "The program warned of the cell with 8 molecules (density in vacuum).", "The program warned of the cell with 9 molecules (density in vacuum).", "The program warned of the layer with a hole (density in vacuum)."]}}, "Al₂O₃": {"form": "a layer of C₆H₆N from aniline, held by N–Al bonds, in place of some of the face's OH (aniline + OH* → C₆H₆N* + H₂O)", "molecules_in_the_cell": 5, "bonds_to_the_face": {"N–Al": {"for_each_molecule": 1.4, "mean_Å": 1.93}}, "hydrogen_bonds": {"the face's O–H to its N": {"for_each_molecule": 0.4, "mean_Å": 2.1}}, "share_of_the_face_hidden_from_above": 0.94, "widest_opening_from_above_Å": 1.5, "widest_opening_with_one_missing_Å": 2.7, "face's_protons_left_in_the_cell": {"O–H": 3}, "energy_of_adding_the_first_eV": {"r²SCAN+rVV10": 0.14, "rev-vdW-DF2": 0.19, "optB88-vdW": 0.05, "HSE06-D3(BJ)": -0.06, "ωB97M-V": 0.06, "spread": "0.25 eV (179%)"}, "loss_by_heat": {"equation": "C₆H₆N* + H* → aniline", "doubts": ["Some of these results are doubtful; see the notes after them."], "note": "In r²SCAN+rVV10 its top is crossed far faster than this, and the rate is set by the escape of what leaves.", "reaction_energy_with_the_by_product_adsorbed_eV": {"r²SCAN+rVV10": -0.53, "rev-vdW-DF2": -0.49, "optB88-vdW": -0.52, "HSE06-D3(BJ)": -0.57, "ωB97M-V": -0.64, "spread": "0.15 eV (28%)"}, "reaction_energy_with_the_by_product_in_the_gas_eV": {"r²SCAN+rVV10": 1.11, "rev-vdW-DF2": 1.03, "optB88-vdW": 1.32, "HSE06-D3(BJ)": 1.11, "ωB97M-V": 1.23, "spread": "0.29 eV (26%)"}, "vibrations": "calculated", "log10_rate_per_molecule_per_second": {"r²SCAN+rVV10": [4.2, 7.5, 9.5], "rev-vdW-DF2": [5.4, 8.4, 10.2], "optB88-vdW": [6.0, 8.3], "HSE06-D3(BJ)": [3.9, 7.2, 9.2], "ωB97M-V": [2.1, 5.8, 8.1]}, "notes_on_the_results": {"doubts": ["The layer is crowded, in that its weakest molecule gains 0.3 eV less than a lone one in r²SCAN+rVV10. Any one molecule's loss can relieve that, so a fast loss may only thin the layer."]}}, "loss_by_H₂": {"equation": "C₆H₆N* + H₂ → aniline + H*", "doubts": ["Some of these results are doubtful; see the notes after them."], "reaction_energy_with_the_by_product_in_the_gas_eV": {"r²SCAN+rVV10": 1.55, "rev-vdW-DF2": 1.4, "optB88-vdW": 1.68, "HSE06-D3(BJ)": 1.52, "ωB97M-V": 1.68, "spread": "0.28 eV (18%)"}, "vibrations": "calculated", "log10_rate_per_molecule_per_second": {"r²SCAN+rVV10": [-12.8, -9.1, -6.8], "rev-vdW-DF2": [-12.7, -9.0, -6.7], "optB88-vdW": [-12.9, -9.2, -6.8], "HSE06-D3(BJ)": [-13.0, -9.3, -6.9], "ωB97M-V": [-14.3, -10.2, -7.7], "spread": [1.2, 1.0]}, "notes_on_the_results": {"doubts": ["The layer is crowded, in that its weakest molecule gains 0.3 eV less than a lone one in r²SCAN+rVV10. Any one molecule's loss can relieve that, so a fast loss may only thin the layer."]}}, "notes_on_the_results": {"doubts": ["At 200 °C, with the inhibitor at 100 Pa and what it gives off at 0.1 Pa, this layer's free energy is about 1.2 eV a cell above that of the clean face, by r²SCAN+rVV10 and a lone molecule's thermal terms. So it would fill only with more of the inhibitor, or less of that gas."]}}}, "precursor_on_a_full_layer": {"TiN(100)": {"cell": "1.78 nm², with 264 atoms in the slab and its layer, 2×2 k-points and a cutoff of 540 eV", "doubts": ["Some of these results are doubtful; see the notes after them."], "whole_molecule": {"held_by": "the charge that it has traded with the surface, with no bond or hydrogen bond, going by distances", "shortest_distances_Å": {"its Mo to an inhibitor's H": 3.09}, "height_of_its_Mo_above_the_undisturbed_layer's_highest_heavy_atom_Å": 2.5, "bader_charge_of_the_bound_molecule_e": -0.75, "binding_energy_eV": {"r²SCAN+rVV10": -1.44, "rev-vdW-DF2": -1.13, "optB88-vdW": -1.37, "spread": "0.31 eV (22%)"}, "vibrations": "estimated", "desorption": {"log10_prefactor_per_second_at_400_C": 16.6, "log10_rate_constant_per_second": {"r²SCAN+rVV10": [4.1, 6.9, 8.6], "rev-vdW-DF2": [7.1, 9.2, 10.6], "optB88-vdW": [4.7, 7.4, 9.0], "spread": [3.0, 2.3, 2.0]}}}, "other_reactions": [{"equation": "MoOCl₄ → MoOCl₃* + Cl*, where the product has changes beyond this equation (1 more Cl parted from the Mo)", "doubts": ["Some of these results are doubtful; see the notes after them."], "r²SCAN+rVV10": {"reaction_energy_eV": -1.11}, "notes_on_the_results": {"doubts": ["At 400 °C its product mostly falls back.", "Its saddle wasn't followed down to the reactants and the products.", "Other bonds changed too, or an inhibitor was pushed up, and the energies include that."]}}], "notes_on_the_results": {"doubts": ["The bound precursor is partly or wholly an ion, with no bond to the face or the layer. Such ions repel, so this binding holds only for about one to a cell, and doesn't show that they would fill the sites. No hybrid checked that transfer of charge, which semilocal functionals tend to overstate."]}}, "Al₂O₃": {"note": "These take the layer as given, though r²SCAN+rVV10 doesn't show it to stay at 250 or 400 or 550 °C.", "cell": "1.11 nm², with 166 atoms in the slab and its layer, 1×1 k-points and a cutoff of 540 eV", "doubts": ["Some of these results are doubtful; see the notes after them."], "not_searched": ["The clean face's reaction MoOCl₄ → MoOCl₃* + Cl* wasn't searched here."], "whole_molecule": {"held_by": "the charge that it has traded with the surface, with no bond or hydrogen bond, going by distances", "shortest_distances_Å": {"its Cl to an inhibitor's H": 2.81}, "height_of_its_Mo_above_the_undisturbed_layer's_highest_heavy_atom_Å": 2.0, "bader_charge_of_the_bound_molecule_e": -0.49, "binding_energy_eV": {"r²SCAN+rVV10": -0.77, "rev-vdW-DF2": -0.67, "optB88-vdW": -0.89, "HSE06-D3(BJ)": -0.74, "spread": "0.22 eV (29%)"}, "vibrations": "estimated", "desorption": {"log10_prefactor_per_second_at_400_C": 16.3, "log10_rate_constant_per_second": {"r²SCAN+rVV10": [10.3, 11.6, 12.5], "rev-vdW-DF2": [11.2, 12.4, 13.1], "optB88-vdW": [9.0, 10.7, 11.7], "HSE06-D3(BJ)": [10.5, 11.8, 12.6], "spread": [2.2, 1.7, 1.4]}}}, "notes_on_the_results": {"doubts": ["The bound precursor is partly or wholly an ion, with no bond to the face or the layer. Such ions repel, so this binding holds only for about one to a cell, and doesn't show that they would fill the sites.", "D3's coefficients for Mo switch near these structures, by a step of about 0.15 eV for each such atom, so HSE06-D3(BJ)'s values are less sure."]}}}, "precursor_on_a_layer_with_one_molecule_missing": {"TiN(100)": {"cell": "1.78 nm², with 251 atoms in the slab and its layer, 2×2 k-points and a cutoff of 540 eV", "not_searched": ["No further reaction was searched, since in the learned potential the precursor reacts freely with the face itself."], "whole_molecule": {"held_by": "bonding of its O to the face's Ti, bonding of its Cl to the face's Ti, bonding of its Mo to the face's N, hydrogen bonding of its O to an inhibitor's H and hydrogen bonding of its Cl to an inhibitor's H", "shortest_distances_Å": {"its O to the face's Ti": 1.91}, "bader_charge_of_the_bound_molecule_e": -1.67, "binding_energy_eV": {"r²SCAN+rVV10": -4.21, "rev-vdW-DF2": -3.58, "optB88-vdW": -3.89, "spread": "0.63 eV (15%)"}, "vibrations": "estimated", "desorption": {"log10_prefactor_per_second_at_400_C": 18.9, "log10_rate_constant_per_second": {"r²SCAN+rVV10": [-21.0, -12.1, -6.4], "rev-vdW-DF2": [-14.8, -7.3, -2.5], "optB88-vdW": [-17.8, -9.6]}}}, "fastest_reaction_by_r²SCAN+rVV10_at_400_C": {"equation": "MoOCl₄ → MoOCl₃* + Cl*", "doubts": ["Some of these results are doubtful; see the notes after them."], "sort": "scission of its Mo–Cl bond", "lengths_at_its_top_Å": {"Mo–Cl, parting": 3.61}, "reaction_energy_eV": {"r²SCAN+rVV10": -3.73, "rev-vdW-DF2": -2.98, "optB88-vdW": -3.38, "spread": "0.75 eV (20%)"}, "vibrations": "from the clean face and estimated", "log10_prefactor_per_second_at_400_C": 13.2, "notes_on_the_results": {"doubts": ["By r²SCAN+rVV10 at 400 °C its product mostly falls back, so its rate rests on the assumed further step, and would be higher if that is quicker."]}}}, "Al₂O₃": {"note": "These take the layer as given, though r²SCAN+rVV10 doesn't show it to stay at 250 or 400 or 550 °C.", "cell": "1.11 nm², with 155 atoms in the slab and its layer, 1×1 k-points and a cutoff of 540 eV", "doubts": ["Some of these results are doubtful; see the notes after them."], "not_searched": ["The clean face's reaction MoOCl₄ → MoOCl₃* + Cl* wasn't searched here."], "whole_molecule": {"held_by": "bonding of its Cl to the face's Al and hydrogen bonding of its O to an inhibitor's H", "shortest_distances_Å": {"its O to an inhibitor's H": 2.02}, "height_of_its_Mo_above_the_undisturbed_layer's_highest_heavy_atom_Å": -0.8, "bader_charge_of_the_bound_molecule_e": -0.86, "binding_energy_eV": {"r²SCAN+rVV10": -1.25, "rev-vdW-DF2": -0.92, "optB88-vdW": -1.27, "HSE06-D3(BJ)": -1.44, "spread": "0.52 eV (42%)"}, "vibrations": "estimated", "desorption": {"log10_prefactor_per_second_at_400_C": 17.5, "log10_rate_constant_per_second": {"r²SCAN+rVV10": [5.9, 8.5, 10.2], "rev-vdW-DF2": [9.1, 11.0, 12.1], "optB88-vdW": [5.7, 8.3, 10.0], "HSE06-D3(BJ)": [4.1, 7.1, 9.0], "spread": [5.0, 3.9]}}}, "notes_on_the_results": {"doubts": ["A proton of the surface has already moved in the bound state, from which no path was searched, so a barrier from it is an upper limit, and a rate that waits on it a lower one.", "Other bonds changed too, or an inhibitor was pushed up, and the energies include that."]}}}, "comparison": {"about": "These are calculated steps on ideal slabs, and no forecast of whether or where a film grows, even where the methods agree. A rule that we built on such steps called 22 of 50 published cases of selective deposition rightly (44%), where always saying “no selectivity” gets 25. What follows comes from the same states as the rates above. The precursor's uptake is how often an empty site gains it for at least a second. Where the bound molecule stays that long, every collision is assumed to count, less any that a calculated saddle before that state turns back. Otherwise it's the collisions times the chance of its likeliest reaction that leaves its central atom there. It has a range where a product can fall back or carry that atom off, or where the whole molecule, if it ignored its neighbours, would fill most sites but leaves within a second, as the further step that uses that state up takes a second or no time. Where r²SCAN+rVV10 has a by-product leave within that second, its calculated exit is the further step, and gives no range. By our own criterion the inhibitor stays where a lone molecule takes the layer's form within 100 s at 100 Pa, and then can't return to the gas within a second. A form that loses an H to a metal, or an acidic one to a bare metallic nitride's N or a metal's adsorbed O (whose hop to the metal is assumed), stays instead unless it's over 0.2 eV uphill in free energy, with that H adsorbed or gone as H₂ at 0.1 Pa, and always where we lack the H's energy. The layer is then taken to be complete, unless heat removes one of its molecules, or takes one over the top of a scission on a metal (other than a β hydrogen's), within a second, which may only thin it, and the precursor then has no rate. Nor has it where a form that wouldn't last crosses such a top, or loses one of two fragments other than H, sooner than it returns to the gas. Otherwise, where no form stays the surface is taken to be clean, though a few molecules may still break there, and where only another form does, whose layer wasn't calculated, the precursor has no rate. A layer is full by our own cut-off on what a further molecule gains, and a missing molecule's site is as it was before the inhibitor came. Further bonds, cross-links and reactions of a molecule's leftover ligands are left out, and only a few sorts of loss were searched. A form that has given off a by-product is assumed not to return, though on a hydroxylated oxide it might, by taking a neighbouring OH's proton.", "the_inhibitor's_fate": {"TiN(100)": {"note": "These leave out its decomposition, which has no calculated rate.", "r²SCAN+rVV10": ["stays unless it decomposes", "stays unless it decomposes", "stays unless it decomposes"], "rev-vdW-DF2": ["stays unless it decomposes", "stays unless it decomposes", "stays but may not fill its layer"], "optB88-vdW": ["stays unless it decomposes", "stays unless it decomposes", "stays unless it decomposes"]}, "Al₂O₃": {"r²SCAN+rVV10": ["thins or decomposes", "thins or decomposes", "thins or decomposes"], "rev-vdW-DF2": ["reacts too slowly to stay", "thins or decomposes", "thins or decomposes"], "optB88-vdW": ["thins or decomposes", "thins or decomposes", "thins or decomposes"], "HSE06-D3(BJ)": ["thins or decomposes", "thins or decomposes", "thins or decomposes"], "ωB97M-V": ["reacts too slowly to stay", "thins or decomposes", "thins or decomposes"]}}, "log10_of_the_precursor's_uptake_on_TiN(100)_over_that_on_Al₂O₃": {"without the inhibitor": {"r²SCAN+rVV10": [0.0, 0.0, 0.0], "rev-vdW-DF2": [0.0, 0.0, 0.0], "optB88-vdW": [0.0, 0.0, 0.0], "spread": [0.0, 0.0, 0.0]}}, "at_400_C": {"the inhibitor": "By r²SCAN+rVV10, on TiN(100) the inhibitor stays unless it decomposes, and on Al₂O₃ it thins or decomposes. On TiN(100) the layer's form lasts only if the H that it loses is carried off. On TiN(100) no rate is given for the layer's loss by heat. On Al₂O₃ heat removes a better-held molecule of the layer in about 10^-7 s (C₆H₆N* + H* → aniline, +1.1 eV). What that leaves can differ from the calculated gap.", "without the inhibitor": "By r²SCAN+rVV10, on TiN(100) the precursor binds by 6.1 eV and stays, and is assumed to be taken up at every collision, which is an upper limit, as any barrier on its way in is left out. On TiN(100) its bound state already has a bond far longer than in the gas, and so is partly reacted. On Al₂O₃ the precursor is taken up by reacting (O–H* + MoOCl₄ → O–MoOCl₃* + HCl), at about 10^4 s⁻¹. Its calculated uptake is within tenfold on the two by all 3 methods. It's over 1 s⁻¹ on both by all 3 methods."}}, "run_times": {"about": "Measured hours of all the calculations that this pair draws on, most of which other records share. A card is a GPU.", "programs": ["dft", "dft", "PET-MAD-S 1.6.0", "dft-python", "simple-dftd3 1.7"], "r²SCAN+rVV10": {"core_hours": 1444.64}, "rev-vdW-DF2": {"core_hours": 153.0}, "optB88-vdW": {"core_hours": 168.62}, "HSE06-D3(BJ)": {"core_hours": 18.58, "card_hours": 0.14}, "ωB97M-V": {"core_hours": 3.74, "card_hours": 0.18}, "searches, and other runs": {"core_hours": 924.98, "card_hours": 0.33}}}